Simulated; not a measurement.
{"formula": "SrBiRhO6", "space_group": "P-31c", "property": "altermagnetism and spin splitting", "method": {"name": "r²SCAN", "program": "dft", "known_error": "Its classing of a given order agreed with a second analysis for all 137 antiferromagnets in our tests, so it is as sure as the calculated order and structure."}, "notes": ["These values belong to the calculated collinear order, which may well not be the real one, and another order would have others.", "The values leave out spin–orbit coupling.", "The remaining notes are on the crystal's structure and ground state.", "Without a U, r²SCAN can turn an insulating oxide or halide with moments into a metal.", "The magnetic orders were compared without spin–orbit coupling, which is strong on Rh, and can change which is lowest.", "r²SCAN can give a metal moments that are too large, or that the real one lacks, and can choose the wrong order."], "caution": "The crystal's structure or ground state is in some doubt; see the notes after the results.", "structure": {"cell": {"a": 5.396, "c": 10.642}, "sites": [["Sr", "2b", 0, 0, 0], ["Bi", "2c", "1/3", "2/3", 0.25], ["Rh", "2d", "2/3", "1/3", 0.25], ["O", "12i", 0.0254, 0.3832, 0.6458]], "relaxed_in": "r²SCAN", "starting_structure": "a calculated one from the Alexandria database"}, "values": {"is_altermagnet": false, "largest_spin_moment_within_a_sphere_μB": 0.89}, "ground_state": {"method": "r²SCAN", "program": "dft", "energy_above_hull_meV_per_atom": 79, "magnetic_order": "antiferromagnetic", "kind_of_order_is_decided_in_this_method": false}, "notes_on_the_results": {"notes": ["In the calculated order, spins are parallel out to 5.40 Å, and opposed in all of the Rh–Rh pairs at 6.17 Å and in all at 8.19 Å. The real crystal's pattern can be another.", "It isn't an altermagnet, since an inversion takes one spin's atoms to the other's, which makes the two spins' bands the same at every k-point. None of the orders that were searched is one.", "The remaining notes are on the crystal's structure and ground state.", "The magnetic order is undecided, since the lowest states are too close to rank with confidence.", "A distortion to a lower symmetry strains the crystal by up to 0.2%, which is averaged out in the structure that is given."]}}